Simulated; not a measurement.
{"formula": "Zr3PdCu2", "space_group": "P4/mmm", "property": "plasma frequency and Fermi velocity", "method": {"name": "r²SCAN", "program": "The DFT code and BoltzTraP2 26.3.1", "known_error": "In our tests on 28 metals, its plasma frequencies missed the measured ones by 13% in the median and were mostly too high, most of all in the magnets Fe and FeSn, at 1.7 and 2.6 times the measured."}, "notes": ["BoltzTraP2 interpolated the bands from 4350 irreducible k-points. The sums over the Fermi surface are at 300 K, without spin–orbit coupling. The plasma frequency is Drude's, unscreened. All electrons are taken to have one mean free path λ, which isn't calculated. Correlations that make electrons heavier are left out.", "These are the figures of the magnetic order that is given, and can change much with that order."], "caution": "The crystal's structure or ground state is in some doubt; see the notes after the results.", "structure": {"cell": {"a": 3.298, "c": 9.785}, "sites": [["Zr", "1a", 0, 0, 0], ["Zr", "2g", 0, 0, 0.3261], ["Pd", "1d", 0.5, 0.5, 0.5], ["Cu", "2h", 0.5, 0.5, 0.1609]], "relaxed_in": "r²SCAN", "starting_structure": "a calculated one from the Alexandria database"}, "values": {"plasma_frequency_eV": 3.74, "rms_fermi_velocity_1e5_m_per_s": 3.63, "resistivity_times_mean_free_path_1e-16_ohm_m2": 13.6, "lowest_plasma_frequency_eV": 2.85, "highest_plasma_frequency_eV": 4.12, "resistivity_times_mean_free_path_along_best_axis_1e-16_ohm_m2": 11.8, "resistivity_times_mean_free_path_along_worst_axis_1e-16_ohm_m2": 19.7}, "ground_state": {"method": "r²SCAN", "program": "dft", "energy_above_hull_meV_per_atom": 67, "magnetic_order": "antiferromagnetic"}, "notes_on_the_results": {"notes": ["The plasma frequency is 4.12 eV in the ab plane and 2.85 along c, with a root mean square of 3.74. On their own k-mesh, these sums have 0.72 states per eV and atom at the Fermi level.", "The resistivity times λ is 11.8 × 10⁻¹⁶ Ω m² in the ab plane and 19.7 along c, with a harmonic mean of 13.6.", "The remaining notes are on the crystal's structure and ground state.", "DFT often gives a metal weak moments that the real one lacks, so this one's may not be real."]}, "run_times": {"this_property": ["r²SCAN single point with band energies, 25 runs (12 atoms, 484 k-points, spin-polarised): from 23 s (bands at 395 k-points) to 77 s (bands at 320 k-points) on 16 vCPUs, summing to 17 min.", "BoltzTraP2, band interpolation and Boltzmann transport, 5 runs (12 atoms, 22 bands): from 8 s (56 irreducible k-points) to 25 s (1,680 irreducible k-points) on 4 vCPUs, summing to 70 s.", "BoltzTraP2, band interpolation and Boltzmann transport (12 atoms, 22 bands, 4,350 irreducible k-points): 95 s on 32 vCPUs (AMD EPYC).", "Together these used 5.4 vCPU-hours."]}}